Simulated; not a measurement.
{"material": "amorphous Sc₂O₃", "defect": "interstitial Ag", "method": "These results are calculated by density functional theory, in the hybrid HSE06 unless a key names another functional. The film is modelled by 6 periodic cells, with no surface, which were chosen from 11 for a low energy and a wide gap. First the learned potential PET-MAD-S 1.6 quenched them from the melt at about 300 K/ps, with springs to keep hot anions from pairing. r²SCAN then aged each by keeping whichever of over 100 local disturbances lowered it, and r²SCAN+rVV10 relaxed it to zero stress. Plain r²SCAN then relaxed its atoms once more. Each site is a random hollow of a cell. The film only relaxes about the defect, and isn't melted or annealed with it, so an impurity that was there during growth may be bonded otherwise. The search can move the defect by a bond or more, and to another place at each charge. Our plane-wave PAW DFT code relaxed each charge at fixed volume and spin, first in r²SCAN (500 eV) from distorted starts and from the neighbouring charges' structures, and then in HSE06 (450 eV) from the best of those, at Γ. Spin–orbit coupling and zero-point motion are left out. Charged cells have Kumagai and Oba's correction, and vertical levels that of Gake et al., both in our own code, with the film's dielectric constants from perturbation theory in r²SCAN, at Γ in one to three of its cells.", "known_error": "In our tests, mostly on vacancies, H and main-group guests in oxides and nitrides, a site's thermodynamic level in HSE06 moved by 0.05 eV in VASP at the same structures (root mean square), by 0.2 in a cell four times as large, and by 0.2 with 60% more starts, which moved a mean of six sites by 0.1. Most hardly moved, and a few by 1 eV or more. Those starts moved HSE06's vertical levels by 0.4 eV, and formation energies in both HSE06 and r²SCAN by 0.2, apart from two sites in Si₃N₄. Where we compared them, HSE06's gaps of such cells lay from about 1.5 eV under measured ones (SiO₂ and AlN) to about 1 over (Nb₂O₅), so whether a level near an edge is in a real film's gap isn't settled.", "check_against_measurements": "In HSE06, eleven vertical levels in amorphous oxides were 0.9 eV from measured absorption, photoemission and detrapping energies (root mean square), which misses our bar of 0.6, though an absorption also has the attraction that these leave out. The error in a change was 1.2 eV, against 2.1 for predicting none. HSE06's thermodynamic levels in two silicate glasses failed against redox potentials in melts: under 80% of pairs were in order, and changes were worse than predicting none. A melt compensates each charge and these cells don't, and the errors follow the defect's charge, by about 1 eV for each unit.", "warnings": [], "definitions": "A level is the Fermi level at which two relaxed charges are equal in energy, whatever barrier lies between them. A vertical level keeps the atoms of its first charge, and has no attraction between electron and hole. Each method's edges are its own highest filled and lowest empty levels of the same cell with nothing added. They can be tail states, and they and the film's own traps can lie on the miscoordinated atoms that a fast quench leaves. U is the level at which a charge gains an electron less that at which it loses one. It is given only at sites where every carrier is on or beside the defect, and the spin on the Ag changes in both steps with no bond between anions made or broken, so its mean needn't be the difference of the mean levels. A carrier counts as spread if under about half of it lies in a sphere of 15 atoms' volume. So small a cell can't hold a shallow, hydrogen-like state. A state with no unpaired electron is spin-restricted. Each method has its own state of each charge, which is the lowest that it found, except that one with a spread carrier has to be 0.7 eV lower to count, and one with a carrier trapped elsewhere 0.5 eV. Charges that weren't tried can be lower, as the film itself can trap further carriers. A bond is any contact within 0.45 Å of the covalent radii's sum that no third atom bridges at over 80°. Formation energies have the Fermi level at the method's own valence edge, and exchange atoms with fcc Ag. They leave out what the glass itself gained, where undoing the defect shows a gain. If the Ag held all the change, its formal valence would be the charge. An atom's spin or share is that in its Voronoi cell.", "charges_tried": ["+3", "+2", "+1", "0", "−1"], "site": "5 of 6", "place_angstrom": [2.59, 0.57, 6.33], "the_host_cells_atoms_by_number_of_bonds_in_r2scan": {"O": {"3": 8, "4": 53, "5": 2}, "Sc": {"5": 11, "6": 26, "7": 5}}, "structure_before_relaxing_made_from_the_r2scan_host": {"lattice_angstrom": [[10.518, -0.123, 0.108], [-0.118, 10.982, 0.083], [0.105, 0.084, 10.846]], "positions_angstrom": {"O1": [6.5, -0.03, 3.46], "O2": [6.84, 2.67, 5.05], "O3": [3.23, 4.29, 2.77], "O4": [3.95, -0.95, 3.33], "O5": [5.04, 7.86, 0.3], "O6": [5.99, 0.11, 6.39], "O7": [1.18, 1.28, 5.27], "O8": [9.23, 2.09, 10.16], "O9": [8.89, 8.97, 6.63], "O10": [5.4, 5.91, -1.46], "O11": [10.9, 10.58, 10.19], "O12": [6.25, -0.32, 0.74], "O13": [9.0, -0.37, 1.39], "O14": [6.27, 8.39, 5.98], "O15": [8.16, 3.49, 7.5], "O16": [5.26, 9.25, 8.31], "O17": [3.16, 1.71, 8.37], "O18": [5.86, 2.42, 2.44], "O19": [6.55, 3.13, 10.33], "O20": [8.63, 0.66, 7.03], "O21": [10.67, 5.75, 2.15], "O22": [0.53, 10.8, 7.45], "O23": [5.48, 3.18, 7.77], "O24": [0.5, 2.74, 8.07], "O25": [7.52, 6.22, 3.82], "O26": [0.6, 2.98, 2.21], "O27": [2.74, 4.35, 7.74], "O28": [1.46, 2.12, 10.8], "O29": [7.48, 7.95, 8.78], "O30": [11.72, 0.1, 1.99], "O31": [9.42, 0.78, 4.06], "O32": [5.35, 4.83, 4.64], "O33": [3.49, 9.95, 0.95], "O34": [5.79, 8.33, 3.07], "O35": [3.35, 1.62, 3.09], "O36": [3.02, 10.1, 9.26], "O37": [5.55, 5.5, 1.45], "O38": [8.7, 8.67, 3.5], "O39": [9.23, 3.96, 4.58], "O40": [8.34, 5.58, 9.3], "O41": [8.46, 2.61, 1.83], "O42": [0.13, 5.57, 7.64], "O43": [3.38, 10.1, 5.92], "O44": [1.27, 3.91, 5.24], "O45": [11.55, 6.57, 4.77], "O46": [8.19, 5.34, 1.13], "O47": [3.52, 7.18, 3.81], "O48": [-0.1, 8.02, 9.47], "O49": [8.73, 6.26, 6.18], "O50": [6.28, 5.56, 6.9], "O51": [2.6, 6.85, 1.38], "O52": [7.87, 8.06, 0.92], "O53": [2.52, 6.78, 9.68], "O54": [5.7, 11.73, 9.17], "O55": [8.25, 10.55, 9.48], "O56": [1.39, 8.05, 7.1], "O57": [3.48, 4.03, 10.62], "O58": [3.83, 2.79, 5.69], "O59": [3.76, 6.68, 6.73], "O60": [0.93, 9.63, 4.45], "O61": [-0.04, 8.36, 1.3], "O62": [3.76, 12.43, 0.53], "O63": [0.44, 4.79, 10.35], "Sc64": [4.93, 9.73, 10.27], "Sc65": [2.27, 8.16, 5.33], "Sc66": [4.77, 0.51, 2.03], "Sc67": [1.0, 6.9, 11.03], "Sc68": [4.08, 6.03, 10.86], "Sc69": [-0.15, 9.83, 2.69], "Sc70": [2.46, 0.13, 4.19], "Sc71": [1.27, 9.39, 8.56], "Sc72": [10.0, 0.84, 8.66], "Sc73": [1.88, 3.52, 9.44], "Sc74": [7.03, 6.83, 10.56], "Sc75": [2.06, 2.59, 6.62], "Sc76": [2.07, 5.88, 3.12], "Sc77": [4.53, 3.13, 3.89], "Sc78": [4.14, 10.96, 7.67], "Sc79": [3.9, 8.4, 2.1], "Sc80": [8.91, 6.89, 2.31], "Sc81": [9.2, 7.08, 8.05], "Sc82": [5.51, 6.31, 3.33], "Sc83": [9.27, 9.21, -0.13], "Sc84": [2.1, 6.3, 7.84], "Sc85": [7.44, 4.71, 5.33], "Sc86": [7.19, 9.55, 2.24], "Sc87": [7.39, 1.07, 10.39], "Sc88": [6.74, 4.52, 8.58], "Sc89": [9.63, 4.0, 8.81], "Sc90": [10.09, -0.31, 5.8], "Sc91": [7.99, 7.82, 5.19], "Sc92": [4.67, 2.43, 9.55], "Sc93": [5.48, 7.33, 7.62], "Sc94": [4.44, 4.57, 6.56], "Sc95": [2.24, 11.23, 10.89], "Sc96": [7.3, 9.84, 7.71], "Sc97": [10.63, 2.53, 4.25], "Sc98": [6.94, 1.9, 6.86], "Sc99": [2.62, 2.8, 1.51], "Sc100": [7.62, 1.66, 3.51], "Sc101": [6.74, 3.82, 1.28], "Sc102": [9.84, 4.16, 1.33], "Sc103": [5.27, 9.84, 4.9], "Sc104": [-0.06, 5.33, 5.59], "Sc105": [-0.33, 1.41, 0.99], "Ag106": [2.59, 0.57, 6.33]}}, "gap_in_hse06_ev": 5.32, "gap_in_r2scan_ev": 4.04, "levels": [{"charges": "+3/+2", "above_valence_edge_in_hse06_ev": 1.87, "below_conduction_edge_in_hse06_ev": 3.45, "above_valence_edge_in_r2scan_ev": 0.77, "notes_on_hse06": ["Here a carrier lies mainly on the film's atoms beyond the defect's first neighbours at charge +3, in a trap that the film has anyway or that the defect made."]}, {"charges": "+2/+1", "above_valence_edge_in_hse06_ev": 0.72, "below_conduction_edge_in_hse06_ev": 4.6, "above_valence_edge_in_r2scan_ev": 0.23}, {"charges": "+1/0", "above_valence_edge_in_hse06_ev": 3.97, "below_conduction_edge_in_hse06_ev": 1.35, "above_valence_edge_in_r2scan_ev": 3.24}, {"charges": "0/−1", "above_valence_edge_in_hse06_ev": 3.66, "below_conduction_edge_in_hse06_ev": 1.66, "above_valence_edge_in_r2scan_ev": 2.96}, {"charges": "+3/+1", "above_valence_edge_in_hse06_ev": 1.29, "below_conduction_edge_in_hse06_ev": 4.03, "above_valence_edge_in_r2scan_ev": 0.5, "notes_on_hse06": ["Here a carrier lies mainly on the film's atoms beyond the defect's first neighbours at charge +3, in a trap that the film has anyway or that the defect made."]}, {"charges": "+1/−1", "above_valence_edge_in_hse06_ev": 3.81, "below_conduction_edge_in_hse06_ev": 1.51, "above_valence_edge_in_r2scan_ev": 3.1}], "vertical_levels": [{"from_charge": "+2", "to_charge": "+3", "above_valence_edge_in_hse06_ev": -0.66, "below_conduction_edge_in_hse06_ev": 5.98, "notes_on_hse06": ["Here it lies within the valence band."]}, {"from_charge": "+2", "to_charge": "+1", "above_valence_edge_in_hse06_ev": 2.1, "below_conduction_edge_in_hse06_ev": 3.22}, {"from_charge": "+1", "to_charge": "+2", "above_valence_edge_in_hse06_ev": -0.46, "below_conduction_edge_in_hse06_ev": 5.78, "notes_on_hse06": ["Here it lies within the valence band."]}, {"from_charge": "+1", "to_charge": "0", "above_valence_edge_in_hse06_ev": 5.26, "below_conduction_edge_in_hse06_ev": 0.06}, {"from_charge": "0", "to_charge": "+1", "above_valence_edge_in_hse06_ev": 2.41, "below_conduction_edge_in_hse06_ev": 2.91}, {"from_charge": "0", "to_charge": "−1", "above_valence_edge_in_hse06_ev": 4.58, "below_conduction_edge_in_hse06_ev": 0.75}, {"from_charge": "−1", "to_charge": "0", "above_valence_edge_in_hse06_ev": 2.72, "below_conduction_edge_in_hse06_ev": 2.6}], "u_by_charge_in_hse06_ev": {"+1": 3.25, "0": -0.31}, "states_in_hse06": [{"charge": "+3", "unpaired_electrons": 0, "carriers": "some trapped elsewhere in the film", "lowest_of_the_charges_tried_at_fermi_levels": "below 1.29 eV", "formation_energy_in_r2scan_ev": -0.57, "correction_included_in_hse06_ev": 1.52, "bonds_of_the_added_Ag": "O at 2.26, O at 2.29, O at 2.35, O at 2.52, Sc at 2.73 Å", "new_bonds_between_anions": ["O3–O37 at 1.46 Å"], "trapped_pairs": [{"what": "two holes, in a new bond", "mainly_on": [{"atom": "O3", "from_the_added_atom_angstrom": 5.5, "bonds": "O at 1.46, Sc at 2.21, Sc at 2.31, Sc at 2.34 Å"}, {"atom": "O37", "from_the_added_atom_angstrom": 6.7, "bonds": "O at 1.46, Sc at 2.29, Sc at 2.35, Sc at 2.43 Å"}]}], "other_minima": [{"uncorrected_energy_over_this_in_hse06_ev": 1.05, "unpaired_electrons": 0, "carriers": "on or beside the defect"}, {"uncorrected_energy_over_this_in_hse06_ev": 1.49, "unpaired_electrons": 2, "carriers": "on or beside the defect"}, {"uncorrected_energy_over_this_in_hse06_ev": 2.99, "unpaired_electrons": 2}], "unpaired_electrons_tried_in_either_method": [0, 2], "starts": {"HSE06": 5, "r²SCAN": 25}, "largest_force_ev_per_angstrom": 0.02, "relaxed_positions_of_atoms_that_moved_over_0.15_angstrom": {"O3": [3.64, 4.5, 2.71], "O4": [3.74, -0.8, 3.49], "O5": [5.14, 7.64, 0.27], "O7": [1.07, 1.66, 5.1], "O8": [9.42, 2.19, 10.16], "O9": [8.65, 9.15, 6.54], "O10": [5.85, 5.22, -0.34], "O11": [11.09, 10.45, 10.11], "O14": [5.9, 8.02, 5.53], "O15": [8.0, 3.64, 7.35], "O16": [5.62, 9.12, 8.43], "O17": [3.3, 1.38, 8.7], "O19": [6.7, 2.92, 10.34], "O20": [8.66, 0.79, 7.16], "O21": [10.64, 5.61, 1.97], "O24": [0.56, 2.69, 7.92], "O26": [0.66, 3.03, 2.04], "O28": [1.56, 2.0, 10.79], "O29": [8.06, 8.22, 9.16], "O31": [9.3, 0.95, 4.11], "O32": [5.38, 4.92, 5.01], "O34": [5.59, 8.42, 2.94], "O35": [3.42, 1.82, 3.06], "O36": [3.21, 9.79, 9.26], "O37": [4.79, 5.23, 2.18], "O39": [9.13, 4.11, 4.57], "O42": [0.13, 5.36, 7.31], "O43": [3.6, 9.5, 6.35], "O44": [1.24, 4.41, 4.64], "O45": [11.16, 6.94, 4.39], "O47": [3.3, 7.28, 3.91], "O48": [0.14, 7.89, 9.48], "O49": [8.55, 6.33, 6.26], "O50": [5.71, 5.94, 7.71], "O53": [2.68, 6.74, 9.65], "O54": [6.0, 11.73, 9.01], "O55": [8.5, 10.68, 9.6], "O56": [0.98, 7.91, 7.04], "O58": [3.6, 2.98, 5.71], "O59": [3.31, 6.61, 6.58], "O60": [0.81, 9.85, 4.52], "O63": [0.49, 4.77, 10.09], "Sc64": [5.04, 9.49, 10.41], "Sc65": [2.03, 8.26, 5.34], "Sc69": [-0.2, 9.69, 2.68], "Sc70": [2.12, 0.41, 3.73], "Sc72": [10.16, 0.82, 8.7], "Sc74": [7.25, 6.86, 10.53], "Sc75": [1.72, 3.29, 6.24], "Sc76": [1.88, 5.92, 3.16], "Sc77": [4.73, 3.15, 4.07], "Sc78": [4.49, 10.75, 7.87], "Sc79": [3.72, 8.41, 2.22], "Sc82": [5.39, 6.61, 3.9], "Sc83": [9.34, 9.08, -0.18], "Sc84": [1.88, 6.25, 7.93], "Sc87": [7.57, 1.09, 10.51], "Sc88": [6.71, 4.55, 8.74], "Sc89": [9.63, 3.95, 8.6], "Sc90": [9.93, -0.18, 5.76], "Sc92": [4.82, 2.34, 9.6], "Sc93": [4.87, 7.67, 7.22], "Sc94": [4.36, 4.64, 6.79], "Sc95": [2.47, 11.22, 10.61], "Sc96": [7.49, 9.97, 7.99], "Sc97": [10.42, 2.71, 3.98], "Sc101": [6.58, 3.93, 1.17], "Sc102": [9.76, 4.08, 1.02], "Sc104": [-0.23, 5.66, 5.35], "Ag106": [2.53, 0.71, 6.59]}}, {"charge": "+2", "unpaired_electrons": 1, "carriers": "on or beside the defect", "formation_energy_in_r2scan_ev": 0.2, "correction_included_in_hse06_ev": 0.98, "bonds_of_the_added_Ag": "O at 2.11, O at 2.13, O at 2.19, O at 2.31 Å", "atoms_with_most_spin": [{"atom": "Ag106", "spin": 0.42}, {"atom": "O22", "spin": 0.16, "from_the_added_atom_angstrom": 2.2, "bonds": "Sc at 2.04, Sc at 2.11, Sc at 2.13, Ag at 2.19 Å"}, {"atom": "O17", "spin": 0.15, "from_the_added_atom_angstrom": 2.1, "bonds": "Sc at 2.07, Ag at 2.11, Sc at 2.19, Sc at 2.43, Sc at 2.75 Å"}, {"atom": "O58", "spin": 0.13, "from_the_added_atom_angstrom": 2.3, "bonds": "Sc at 2.04, Sc at 2.09, Sc at 2.11, Ag at 2.31 Å"}], "unpaired_electrons_tried_in_either_method": [1], "starts": {"HSE06": 2, "r²SCAN": 18}, "largest_force_ev_per_angstrom": 0.012, "relaxed_positions_of_atoms_that_moved_over_0.15_angstrom": {"O1": [6.28, -0.03, 3.46], "O2": [6.7, 2.68, 5.12], "O3": [3.19, 4.36, 2.55], "O4": [3.55, -0.96, 3.71], "O5": [5.04, 7.77, 0.56], "O7": [1.07, 1.68, 5.04], "O8": [9.39, 2.16, 10.19], "O9": [8.85, 9.04, 6.76], "O10": [5.54, 6.02, -1.41], "O11": [10.98, 10.45, 10.1], "O13": [9.04, -0.59, 1.38], "O15": [8.09, 3.54, 7.37], "O16": [5.54, 9.16, 8.59], "O17": [3.31, 1.46, 8.5], "O21": [10.78, 5.4, 1.72], "O22": [0.66, 10.86, 7.3], "O24": [0.54, 2.69, 7.85], "O26": [0.51, 2.81, 1.99], "O28": [1.5, 1.97, 10.71], "O29": [7.94, 8.15, 9.28], "O30": [11.64, -0.15, 2.0], "O31": [9.22, 1.04, 4.2], "O33": [3.54, 9.97, 1.16], "O34": [5.54, 8.35, 3.24], "O35": [3.29, 1.7, 2.91], "O36": [3.13, 9.89, 9.41], "O38": [8.5, 9.13, 3.78], "O39": [9.07, 4.15, 4.5], "O40": [8.48, 5.58, 9.15], "O41": [8.36, 2.41, 1.78], "O42": [0.34, 5.28, 7.05], "O43": [3.49, 9.79, 6.41], "O44": [1.14, 4.52, 4.51], "O45": [10.45, 7.01, 3.86], "O46": [8.26, 5.16, 1.01], "O47": [2.87, 7.31, 3.93], "O48": [0.12, 7.94, 9.36], "O49": [8.63, 6.35, 6.3], "O52": [7.86, 7.89, 1.21], "O53": [2.67, 6.77, 9.6], "O54": [5.98, 11.83, 9.06], "O55": [8.41, 10.67, 9.59], "O56": [1.24, 7.97, 6.93], "O57": [3.51, 3.97, 10.47], "O58": [3.44, 2.98, 5.6], "O60": [0.72, 9.87, 4.53], "O61": [-0.09, 8.13, 1.18], "O63": [0.54, 4.71, 9.91], "Sc64": [4.98, 9.53, 10.53], "Sc65": [2.21, 8.63, 5.3], "Sc67": [1.09, 6.81, 10.9], "Sc69": [-0.25, 9.42, 2.72], "Sc70": [2.02, 0.37, 3.64], "Sc71": [1.39, 9.35, 8.47], "Sc73": [1.95, 3.31, 9.27], "Sc74": [7.16, 6.74, 10.7], "Sc75": [1.54, 3.58, 6.22], "Sc76": [1.85, 5.84, 2.97], "Sc77": [4.35, 3.26, 3.79], "Sc78": [4.42, 10.75, 7.92], "Sc79": [3.67, 8.39, 2.35], "Sc80": [9.12, 6.56, 2.32], "Sc81": [9.23, 7.24, 8.07], "Sc82": [5.7, 6.32, 3.22], "Sc83": [9.24, 9.03, -0.17], "Sc89": [9.72, 4.08, 8.43], "Sc90": [9.89, -0.2, 5.73], "Sc96": [7.41, 9.93, 7.95], "Sc97": [10.34, 2.74, 3.96], "Sc99": [2.63, 2.85, 1.3], "Sc100": [7.4, 1.64, 3.56], "Sc102": [9.82, 3.88, 0.79], "Sc103": [5.18, 9.82, 5.02], "Sc104": [-0.33, 5.78, 5.16], "Sc105": [-0.31, 1.17, 0.97], "Ag106": [2.44, 1.16, 6.59]}}, {"charge": "+1", "unpaired_electrons": 0, "carriers": "on or beside the defect", "lowest_of_the_charges_tried_at_fermi_levels": "above 1.29 eV and below 3.81 eV", "formation_energy_in_r2scan_ev": 0.43, "correction_included_in_hse06_ev": 0.4, "bonds_of_the_added_Ag": "O at 2.31, O at 2.33, O at 2.37, O at 2.38, O at 2.50 Å", "other_minima": [{"uncorrected_energy_over_this_in_hse06_ev": 0.05, "unpaired_electrons": 0}, {"uncorrected_energy_over_this_in_hse06_ev": 0.35, "unpaired_electrons": 0}], "unpaired_electrons_tried_in_either_method": [0, 2], "starts": {"HSE06": 3, "r²SCAN": 18}, "largest_force_ev_per_angstrom": 0.031, "relaxed_positions_of_atoms_that_moved_over_0.15_angstrom": {"O1": [6.33, -0.06, 3.45], "O2": [6.69, 2.68, 5.13], "O3": [3.18, 4.39, 2.58], "O4": [3.6, -0.91, 3.69], "O5": [4.97, 7.78, 0.68], "O7": [1.03, 1.66, 5.03], "O10": [5.57, 6.05, -1.38], "O11": [11.0, 10.48, 10.12], "O13": [9.01, -0.52, 1.34], "O16": [5.58, 9.16, 8.62], "O17": [3.25, 1.48, 8.69], "O21": [10.77, 5.48, 1.75], "O24": [0.53, 2.69, 7.85], "O26": [0.55, 2.89, 2.02], "O29": [8.0, 8.12, 9.16], "O30": [11.63, -0.03, 2.03], "O31": [9.22, 0.94, 4.15], "O33": [3.49, 10.01, 1.13], "O34": [5.55, 8.36, 3.26], "O35": [3.31, 1.74, 2.93], "O36": [3.15, 9.87, 9.37], "O37": [5.66, 5.38, 1.42], "O38": [8.54, 8.84, 3.56], "O39": [9.05, 4.08, 4.58], "O40": [8.46, 5.56, 9.19], "O42": [0.19, 5.49, 7.26], "O43": [3.53, 9.75, 6.41], "O44": [1.15, 4.45, 4.62], "O45": [10.53, 6.84, 3.95], "O46": [8.29, 5.22, 1.05], "O47": [2.9, 7.34, 3.95], "O48": [0.14, 7.95, 9.39], "O49": [8.56, 6.34, 6.26], "O52": [7.87, 7.93, 1.07], "O53": [2.69, 6.76, 9.63], "O54": [5.97, 11.86, 9.05], "O55": [8.4, 10.64, 9.55], "O56": [1.25, 7.98, 6.95], "O57": [3.52, 4.0, 10.47], "O58": [3.54, 3.01, 5.55], "O60": [0.73, 9.85, 4.48], "O61": [-0.06, 8.21, 1.23], "O63": [0.56, 4.7, 9.97], "Sc64": [4.95, 9.48, 10.55], "Sc65": [2.19, 8.63, 5.31], "Sc67": [1.12, 6.84, 10.93], "Sc69": [-0.26, 9.58, 2.65], "Sc70": [2.03, 0.41, 3.66], "Sc73": [1.98, 3.29, 9.24], "Sc74": [7.29, 6.7, 10.61], "Sc75": [1.66, 3.32, 6.16], "Sc76": [1.81, 5.86, 3.05], "Sc77": [4.4, 3.29, 3.78], "Sc78": [4.47, 10.75, 7.97], "Sc79": [3.65, 8.41, 2.34], "Sc80": [9.13, 6.68, 2.39], "Sc81": [9.34, 7.14, 8.01], "Sc82": [5.67, 6.33, 3.19], "Sc83": [9.25, 9.04, -0.22], "Sc85": [7.3, 4.7, 5.39], "Sc89": [9.72, 4.05, 8.52], "Sc90": [9.96, -0.2, 5.76], "Sc95": [2.4, 11.25, 10.71], "Sc96": [7.45, 9.87, 7.87], "Sc97": [10.3, 2.69, 3.96], "Sc99": [2.63, 2.9, 1.33], "Sc100": [7.41, 1.64, 3.58], "Sc102": [9.86, 3.96, 0.86], "Sc104": [-0.33, 5.67, 5.26], "Sc105": [-0.29, 1.25, 0.95], "Ag106": [2.67, 0.85, 6.48]}}, {"charge": "0", "unpaired_electrons": 1, "carriers": "on or beside the defect", "formation_energy_in_r2scan_ev": 3.67, "bonds_of_the_added_Ag": "O at 2.31, O at 2.36, O at 2.46, Sc at 2.62, Sc at 2.78, Sc at 2.85 Å", "shortest_new_or_shortened_unbridged_contacts_between_the_films_cations": ["Sc69–Sc79 at 3.73 Å"], "atoms_with_most_spin": [{"atom": "Ag106", "spin": 0.38}, {"atom": "Sc78", "spin": 0.13, "from_the_added_atom_angstrom": 2.6, "bonds": "O at 2.07, O at 2.11, O at 2.12, O at 2.13, O at 2.14, O at 2.45, Ag at 2.62 Å"}], "other_minima": [{"uncorrected_energy_over_this_in_hse06_ev": 0.06, "unpaired_electrons": 1}], "unpaired_electrons_tried_in_either_method": [1], "starts": {"HSE06": 2, "r²SCAN": 18}, "largest_force_ev_per_angstrom": 0.036, "relaxed_positions_of_atoms_that_moved_over_0.15_angstrom": {"O1": [6.35, 0.04, 3.37], "O2": [6.66, 2.75, 5.24], "O3": [2.99, 4.41, 2.46], "O4": [3.64, -0.86, 3.66], "O5": [5.17, 7.55, 0.27], "O6": [6.18, -0.04, 6.36], "O7": [0.92, 1.76, 5.05], "O8": [9.43, 2.15, 10.39], "O9": [8.79, 9.1, 6.7], "O10": [5.84, 5.19, -0.45], "O11": [11.06, 10.47, 10.25], "O13": [8.81, -0.3, 1.18], "O14": [6.21, 8.05, 5.44], "O16": [5.67, 9.02, 8.46], "O17": [3.29, 1.44, 8.77], "O18": [5.73, 2.51, 2.45], "O19": [6.74, 2.83, 10.44], "O20": [8.68, 0.79, 7.21], "O21": [10.72, 5.41, 1.82], "O24": [0.54, 2.72, 7.89], "O25": [7.7, 6.4, 3.78], "O26": [0.49, 2.75, 2.0], "O28": [1.56, 1.94, 10.73], "O29": [8.06, 8.2, 9.29], "O30": [11.58, -0.2, 2.28], "O31": [9.07, 1.1, 4.3], "O32": [5.42, 5.06, 4.87], "O34": [5.49, 8.49, 2.97], "O35": [3.31, 1.79, 2.98], "O36": [3.2, 9.78, 9.21], "O37": [5.38, 5.27, 2.16], "O38": [8.63, 9.21, 3.66], "O39": [9.04, 4.17, 4.8], "O40": [8.48, 5.61, 9.17], "O41": [8.37, 2.92, 2.22], "O42": [0.21, 5.52, 7.26], "O43": [3.99, 9.21, 6.37], "O44": [1.1, 4.57, 4.58], "O45": [10.4, 7.1, 4.01], "O47": [2.84, 7.39, 3.95], "O48": [0.17, 7.9, 9.45], "O49": [8.55, 6.39, 6.34], "O50": [6.08, 5.72, 7.36], "O52": [7.91, 7.99, 1.15], "O53": [2.73, 6.55, 9.72], "O54": [6.0, 11.67, 8.99], "O55": [8.52, 10.66, 9.56], "O57": [3.53, 3.89, 10.54], "O58": [3.51, 3.3, 5.4], "O59": [3.59, 6.51, 6.69], "O60": [0.84, 9.87, 4.74], "O61": [-0.05, 8.16, 1.26], "O63": [0.54, 4.68, 10.01], "Sc64": [5.0, 9.38, 10.44], "Sc65": [2.33, 8.6, 5.44], "Sc67": [1.12, 6.74, 10.95], "Sc68": [4.15, 5.84, 11.19], "Sc69": [-0.01, 9.24, 2.99], "Sc70": [2.07, 0.49, 3.83], "Sc72": [10.13, 0.89, 8.74], "Sc73": [2.02, 3.28, 9.29], "Sc74": [7.24, 6.82, 10.62], "Sc75": [1.68, 3.39, 6.09], "Sc76": [1.78, 5.87, 3.04], "Sc77": [4.45, 3.61, 3.64], "Sc78": [4.53, 10.67, 7.81], "Sc79": [3.59, 8.46, 2.36], "Sc80": [9.08, 6.64, 2.29], "Sc82": [5.78, 6.56, 3.61], "Sc83": [9.29, 9.05, -0.12], "Sc85": [7.35, 4.7, 5.69], "Sc87": [7.6, 0.96, 10.6], "Sc88": [6.78, 4.48, 8.77], "Sc89": [9.76, 4.1, 8.53], "Sc90": [9.9, -0.08, 5.78], "Sc91": [8.18, 7.95, 5.14], "Sc92": [4.89, 2.32, 9.67], "Sc93": [5.19, 7.57, 7.09], "Sc95": [2.56, 11.24, 10.54], "Sc96": [7.49, 9.97, 8.0], "Sc97": [10.15, 2.76, 3.93], "Sc99": [2.58, 2.79, 1.36], "Sc100": [7.32, 1.81, 3.62], "Sc102": [9.75, 3.84, 0.91], "Sc104": [-0.33, 5.78, 5.29], "Sc105": [-0.09, 1.02, 0.94], "Ag106": [2.55, 0.81, 6.63]}}, {"charge": "−1", "unpaired_electrons": 0, "carriers": "on or beside the defect", "lowest_of_the_charges_tried_at_fermi_levels": "above 3.81 eV", "formation_energy_in_r2scan_ev": 6.63, "correction_included_in_hse06_ev": -0.3, "bonds_of_the_added_Ag": "O at 2.42, O at 2.49, Sc at 2.57, Sc at 2.74, Sc at 2.83, Sc at 3.16 Å", "other_minima": [{"uncorrected_energy_over_this_in_hse06_ev": 0.2, "unpaired_electrons": 0}], "unpaired_electrons_tried_in_either_method": [0], "starts": {"HSE06": 3, "r²SCAN": 13}, "largest_force_ev_per_angstrom": 0.029, "relaxed_positions_of_atoms_that_moved_over_0.15_angstrom": {"O1": [6.34, 0.03, 3.35], "O2": [6.64, 2.74, 5.25], "O3": [2.97, 4.42, 2.46], "O4": [3.64, -0.88, 3.63], "O5": [5.17, 7.54, 0.25], "O6": [6.23, -0.11, 6.34], "O7": [0.85, 1.76, 5.02], "O8": [9.41, 2.15, 10.42], "O9": [8.79, 9.07, 6.68], "O10": [5.84, 5.18, -0.46], "O11": [11.05, 10.49, 10.25], "O13": [8.8, -0.3, 1.16], "O14": [6.28, 8.0, 5.38], "O16": [5.7, 8.95, 8.46], "O17": [3.22, 1.49, 8.83], "O18": [5.72, 2.5, 2.44], "O19": [6.72, 2.81, 10.44], "O20": [8.65, 0.78, 7.2], "O21": [10.72, 5.41, 1.82], "O22": [0.38, 10.77, 7.46], "O24": [0.52, 2.72, 7.88], "O25": [7.73, 6.35, 3.75], "O26": [0.47, 2.75, 2.0], "O28": [1.54, 1.95, 10.75], "O29": [8.09, 8.19, 9.28], "O30": [11.59, -0.2, 2.27], "O31": [9.03, 1.09, 4.28], "O32": [5.44, 5.06, 4.86], "O34": [5.49, 8.47, 2.95], "O35": [3.3, 1.79, 2.98], "O36": [3.22, 9.79, 9.2], "O37": [5.37, 5.26, 2.15], "O38": [8.61, 9.2, 3.61], "O39": [9.06, 4.14, 4.85], "O40": [8.47, 5.61, 9.15], "O41": [8.35, 2.94, 2.24], "O42": [0.21, 5.59, 7.29], "O43": [4.11, 9.08, 6.32], "O44": [1.12, 4.57, 4.6], "O45": [10.34, 7.09, 4.01], "O46": [8.21, 5.3, 0.97], "O47": [2.76, 7.44, 3.95], "O48": [0.2, 7.91, 9.41], "O49": [8.56, 6.37, 6.33], "O50": [6.14, 5.65, 7.34], "O52": [7.91, 7.98, 1.12], "O53": [2.74, 6.52, 9.71], "O54": [5.96, 11.64, 8.98], "O55": [8.5, 10.65, 9.55], "O57": [3.53, 3.88, 10.55], "O58": [3.52, 3.32, 5.36], "O59": [3.67, 6.45, 6.73], "O60": [0.76, 9.89, 4.71], "O61": [-0.04, 8.15, 1.24], "O63": [0.52, 4.68, 10.02], "Sc64": [4.98, 9.37, 10.41], "Sc65": [2.35, 8.75, 5.42], "Sc67": [1.12, 6.73, 10.92], "Sc68": [4.14, 5.83, 11.18], "Sc69": [-0.01, 9.26, 2.95], "Sc70": [2.08, 0.51, 3.88], "Sc73": [2.03, 3.25, 9.27], "Sc74": [7.23, 6.82, 10.59], "Sc75": [1.71, 3.32, 6.07], "Sc76": [1.77, 5.88, 3.04], "Sc77": [4.45, 3.63, 3.61], "Sc78": [4.54, 10.58, 7.73], "Sc79": [3.58, 8.45, 2.35], "Sc80": [9.09, 6.63, 2.26], "Sc82": [5.82, 6.56, 3.6], "Sc83": [9.31, 9.05, -0.15], "Sc85": [7.35, 4.69, 5.71], "Sc87": [7.59, 0.95, 10.6], "Sc88": [6.79, 4.43, 8.78], "Sc89": [9.77, 4.12, 8.52], "Sc90": [9.88, -0.07, 5.77], "Sc91": [8.25, 7.92, 5.09], "Sc92": [4.86, 2.28, 9.66], "Sc93": [5.28, 7.51, 7.06], "Sc95": [2.54, 11.24, 10.54], "Sc96": [7.5, 9.95, 7.98], "Sc97": [10.11, 2.74, 3.92], "Sc98": [6.89, 1.82, 6.99], "Sc99": [2.56, 2.79, 1.36], "Sc100": [7.28, 1.8, 3.61], "Sc102": [9.75, 3.84, 0.91], "Sc104": [-0.31, 5.76, 5.3], "Sc105": [-0.1, 1.02, 0.94], "Ag106": [2.59, 0.68, 6.57]}}]}